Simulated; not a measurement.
{"series": "cyclo[C(CH3)(Si)CHCHCHCH]* → (MeCp)* + Si* (MeCp is methylcyclopentadienyl, C6H7), on the clean faces of conductors", "what_changes": "the face", "about": "These values are gathered from the members' own records, and the series may have further members that aren't given here. A pair of members is compared in the methods that have both. The methods disagree on it if two put it in opposite orders, each by more than any stated margin, and it's otherwise too close to tell if one is within that margin. Signs are counted likewise. A percentage is null where the mean size is within the margin. Agreement between methods doesn't show that they're right.", "quantities": [{"quantity": "the reaction's energy, in eV", "methods_and_checks": ["Plane-wave PAW DFT. rev-vdW-DF2 made the structures and vibrations, from starts that learned potentials proposed, and r²SCAN+rVV10, optB88-vdW and RPBE are single points on those structures. optB88-vdW is close kin to rev-vdW-DF2, so their agreement shows little, and RPBE has no dispersion, so it binds large fragments too weakly. A star marks what is adsorbed. Each fragment is alone in its cell on a clean face, where a film that grows is crowded and rough. Energies are electronic, with no zero-point energy unless they say so. Against 9 binding energies of H, O and small molecules on Ru, Rh and Ir, derived from measurements, the mean absolute error was 0.33 eV (29% of the mean size) in rev-vdW-DF2, 0.49 (43%) in r²SCAN+rVV10, 0.33 (29%) in optB88-vdW and 0.29 (25%) in RPBE. In rev-vdW-DF2, all of them were too strong. RPBE's error is mostly that of NH₃ and two alkanes, which it binds too weakly or not at all. In rev-vdW-DF2, 7 differences between them of over 0.2 eV (0.61 on average) were 25% off, and 100% had the right sign. So rev-vdW-DF2 missed our pass mark (0.2 eV and 25%, with differences under 50% off and 85% right in sign). Trends between faces are barely tested. No measured case had a halogen, a precursor or a large ligand, or was on Mo or a compound."], "members": [{"member": "HfSi(210)", "rev-vdW-DF2": -0.95, "r²SCAN+rVV10": -0.99, "optB88-vdW": -0.97, "RPBE": -0.86}, {"member": "PtSi(011)", "rev-vdW-DF2": 0.09, "r²SCAN+rVV10": -0.06, "optB88-vdW": 0.09, "RPBE": 0.01}, {"member": "ScSi(010)", "rev-vdW-DF2": -1.65, "r²SCAN+rVV10": -1.82, "optB88-vdW": -1.67, "RPBE": -1.67}, {"member": "ZrSi₂(021)", "rev-vdW-DF2": -0.3, "r²SCAN+rVV10": -0.36, "optB88-vdW": -0.34, "RPBE": 0.0}], "agreement": {"margin": 0.05, "all methods but RPBE": {"on_each_member's_sign": {"agree": 3, "disagree": 1}, "on_each_pair's_order": {"agree": 6, "disagree": 0}}, "all methods": {"on_each_member's_sign": {"agree": 2, "disagree": 1, "too_close_to_tell": 1}, "on_each_pair's_order": {"agree": 5, "disagree": 0, "too_close_to_tell": 1}}, "r²SCAN+rVV10 against rev-vdW-DF2": {"on_each_member's_sign": {"agree": 3, "disagree": 1}, "on_each_pair's_order": {"agree": 6, "disagree": 0}, "mean_difference": -0.105, "mean_absolute_difference_as_percent_of_the_mean_size": 14.0, "mean_absolute_difference_in_changes_between_members_as_percent_of_their_mean_size": 8.2}, "optB88-vdW against rev-vdW-DF2": {"on_each_member's_sign": {"agree": 4, "disagree": 0}, "on_each_pair's_order": {"agree": 6, "disagree": 0}, "mean_difference": -0.02, "mean_absolute_difference_as_percent_of_the_mean_size": 2.7, "mean_absolute_difference_in_changes_between_members_as_percent_of_their_mean_size": 2.0}, "RPBE against rev-vdW-DF2": {"on_each_member's_sign": {"agree": 2, "disagree": 0, "too_close_to_tell": 2}, "on_each_pair's_order": {"agree": 5, "disagree": 0, "too_close_to_tell": 1}, "mean_difference": 0.0725, "mean_absolute_difference_as_percent_of_the_mean_size": 16.4, "mean_absolute_difference_in_changes_between_members_as_percent_of_their_mean_size": 21.3}}}, {"quantity": "the barrier, as the rise from the reactants to the highest of them, the top and the products, in eV", "methods_and_checks": ["Plane-wave PAW DFT. rev-vdW-DF2 made the structures and vibrations, from starts that learned potentials proposed, and r²SCAN+rVV10, optB88-vdW and RPBE are single points on those structures. optB88-vdW is close kin to rev-vdW-DF2, so their agreement shows little, and RPBE has no dispersion, so it binds large fragments too weakly. A star marks what is adsorbed. Each fragment is alone in its cell on a clean face, where a film that grows is crowded and rough. Energies are electronic, with no zero-point energy unless they say so. Against 15 barriers of small molecules on Ru, Rh, Ir and NiAl, derived from measurements (three are those of functionals that match molecular beams, one of them RPBE), the mean absolute error was 0.41 eV (46% of the mean size) in rev-vdW-DF2, 0.50 (55%) in r²SCAN+rVV10, 0.35 (39%) in optB88-vdW and 0.16 (18%) in RPBE. On average rev-vdW-DF2 put the 7 from the gas 0.56 eV (77%) too low, the 5 splittings on the surface 0.29 eV (31%) too low and the 3 recombinations 0.28 eV (22%) too high. In rev-vdW-DF2, 29 differences between them of over 0.2 eV (0.87 on average) were 58% off, and 86% had the right sign. So rev-vdW-DF2 missed our pass mark (0.2 eV and 25%, with differences under 50% off and 85% right in sign). RPBE met it. Trends between faces are barely tested. No measured case had a halogen, a precursor or a large ligand, or was on Mo or a silicide."], "members": [{"member": "HfSi(210)", "rev-vdW-DF2": 0.26, "r²SCAN+rVV10": 0.27, "optB88-vdW": 0.27, "RPBE": 0.16}, {"member": "PtSi(011)", "note": "The C–Si distance is already 2.64 Å in the minimum before this saddle, which is past what counts as a bond.", "rev-vdW-DF2": 0.75, "r²SCAN+rVV10": 0.96, "optB88-vdW": 0.62, "RPBE": 0.68}, {"member": "ScSi(010)", "rev-vdW-DF2": 0.17, "r²SCAN+rVV10": 0.22, "optB88-vdW": 0.19, "RPBE": 0.21}, {"member": "ZrSi₂(021)", "rev-vdW-DF2": 0.23, "r²SCAN+rVV10": 0.28, "optB88-vdW": 0.28, "RPBE": 0.42}], "agreement": {"margin": 0.05, "all methods but RPBE": {"on_each_member's_sign": {"agree": 4, "disagree": 0}, "on_each_pair's_order": {"agree": 4, "disagree": 0, "too_close_to_tell": 2}}, "all methods": {"on_each_member's_sign": {"agree": 4, "disagree": 0}, "on_each_pair's_order": {"agree": 4, "disagree": 0, "too_close_to_tell": 2}}, "r²SCAN+rVV10 against rev-vdW-DF2": {"on_each_member's_sign": {"agree": 4, "disagree": 0}, "on_each_pair's_order": {"agree": 4, "disagree": 0, "too_close_to_tell": 2}, "mean_difference": 0.08, "mean_absolute_difference_as_percent_of_the_mean_size": 22.7, "mean_absolute_difference_in_changes_between_members_as_percent_of_their_mean_size": 33.9}, "optB88-vdW against rev-vdW-DF2": {"on_each_member's_sign": {"agree": 4, "disagree": 0}, "on_each_pair's_order": {"agree": 5, "disagree": 0, "too_close_to_tell": 1}, "mean_difference": -0.0125, "mean_absolute_difference_as_percent_of_the_mean_size": 14.9, "mean_absolute_difference_in_changes_between_members_as_percent_of_their_mean_size": 31.1}, "RPBE against rev-vdW-DF2": {"on_each_member's_sign": {"agree": 4, "disagree": 0}, "on_each_pair's_order": {"agree": 4, "disagree": 0, "too_close_to_tell": 2}, "mean_difference": 0.015, "mean_absolute_difference_as_percent_of_the_mean_size": 28.4, "mean_absolute_difference_in_changes_between_members_as_percent_of_their_mean_size": 55.4}}}]}